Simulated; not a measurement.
{"formula": "Ge2ON2", "space_group": "Cmc2_1", "property": "shifts of the vibrations at Γ with pressure", "method": {"name": "harmonic modes at Γ, from force constants by perturbation theory in r²SCAN, in cells with 2% less and more volume, with the shape and atoms relaxed", "program": "Our DFT code, with our own scripts for the modes and their slopes", "known_error": "In our tests on 14 insulators without moments, half of 62 measured slopes, all under 10 cm⁻¹ per GPa, were met within 0.4, and nine in ten within 1.1."}, "notes": ["A Grüneisen parameter is −d ln ν/d ln V, and a slope is that times the frequency over the bulk modulus, both at zero pressure and 0 K.", "In our tests, two codes' Grüneisen parameters differed by up to 0.15 for lines above 170 cm⁻¹, and mostly by up to 0.4 for those from 90 to 150, and none under 90 was compared. For a line near 90 cm⁻¹ that pressure softens fast, they were −5.9 and −4.4.", "Polar modes are taken at their transverse frequencies.", "The remaining notes are on the crystal's structure and ground state.", "The gap in r²SCAN is typically 20 to 30% too narrow, by our tests."], "caution": "The crystal's structure or ground state is in some doubt; see the notes after the results.", "structure": {"cell": {"a": 9.33, "b": 5.775, "c": 5.124}, "sites": [["Ge", "8b", 0.1751, 0.1542, 0], ["O", "4a", 0, 0.2404, 0.0817], ["N", "8b", 0.2083, 0.1283, 0.6508]], "relaxed_in": "r²SCAN", "starting_structure": "a measured one from the Crystallography Open Database"}, "values": {"highest_mode_slope_cm-1_per_GPa": 2.5, "highest_mode_gruneisen_parameter": 0.23, "least_gruneisen_parameter_of_modes_from_50_cm-1": -0.3, "modes": [{"frequency_cm-1": 144, "symmetry": "A1", "allowed_in": "Raman and infrared", "gruneisen_parameter": 0.0, "slope_cm-1_per_GPa": 0.0, "kinetic_energy_and_motion": "Ge 61%, O 33%"}, {"frequency_cm-1": 153, "symmetry": "A2", "allowed_in": "Raman", "gruneisen_parameter": -0.3, "slope_cm-1_per_GPa": -0.6, "kinetic_energy_and_motion": "Ge 85%"}, {"frequency_cm-1": 179, "symmetry": "B2", "allowed_in": "Raman and infrared", "gruneisen_parameter": 1.83, "slope_cm-1_per_GPa": 3.9, "kinetic_energy_and_motion": "O 78%, N 17%"}, {"frequency_cm-1": 211, "symmetry": "A1", "allowed_in": "Raman and infrared", "gruneisen_parameter": 2.75, "slope_cm-1_per_GPa": 6.8, "kinetic_energy_and_motion": "N 45%, O 32%, Ge 22%"}, {"frequency_cm-1": 242, "symmetry": "A1", "allowed_in": "Raman and infrared", "gruneisen_parameter": 0.75, "slope_cm-1_per_GPa": 2.1, "kinetic_energy_and_motion": "O 62%, Ge 27%"}, {"frequency_cm-1": 249, "symmetry": "B1", "allowed_in": "Raman and infrared", "gruneisen_parameter": 0.15, "slope_cm-1_per_GPa": 0.5, "kinetic_energy_and_motion": "Ge 92%"}, {"frequency_cm-1": 252, "symmetry": "A2", "allowed_in": "Raman", "gruneisen_parameter": -0.05, "slope_cm-1_per_GPa": -0.1, "kinetic_energy_and_motion": "Ge 92%"}, {"frequency_cm-1": 253, "symmetry": "B2", "allowed_in": "Raman and infrared", "gruneisen_parameter": 1.0, "slope_cm-1_per_GPa": 3.0, "kinetic_energy_and_motion": "Ge 61%, O 38%"}, {"frequency_cm-1": 277, "symmetry": "A2", "allowed_in": "Raman", "gruneisen_parameter": -0.28, "slope_cm-1_per_GPa": -0.9, "kinetic_energy_and_motion": "N 58%, Ge 42%"}, {"frequency_cm-1": 299, "symmetry": "B2", "allowed_in": "Raman and infrared", "gruneisen_parameter": 0.47, "slope_cm-1_per_GPa": 1.7, "kinetic_energy_and_motion": "N 66%, O 17%, Ge 16%"}, {"frequency_cm-1": 338, "symmetry": "A1", "allowed_in": "Raman and infrared", "gruneisen_parameter": 0.1, "slope_cm-1_per_GPa": 0.4, "kinetic_energy_and_motion": "Ge 47%, N 42%"}, {"frequency_cm-1": 350, "symmetry": "B1", "allowed_in": "Raman and infrared", "gruneisen_parameter": -0.13, "slope_cm-1_per_GPa": -0.5, "kinetic_energy_and_motion": "N 59%, Ge 40%"}, {"frequency_cm-1": 375, "symmetry": "B1", "allowed_in": "Raman and infrared", "gruneisen_parameter": 1.19, "slope_cm-1_per_GPa": 5.3, "kinetic_energy_and_motion": "Ge 72%, N 28%"}, {"frequency_cm-1": 378, "symmetry": "A2", "allowed_in": "Raman", "gruneisen_parameter": 1.06, "slope_cm-1_per_GPa": 4.7, "kinetic_energy_and_motion": "Ge 64%, N 36%"}, {"frequency_cm-1": 419, "symmetry": "B2", "allowed_in": "Raman and infrared", "gruneisen_parameter": 0.79, "slope_cm-1_per_GPa": 3.9, "kinetic_energy_and_motion": "Ge 83%"}, {"frequency_cm-1": 483, "symmetry": "B2", "allowed_in": "Raman and infrared", "gruneisen_parameter": 1.71, "slope_cm-1_per_GPa": 9.7, "kinetic_energy_and_motion": "O 52%, Ge 43%"}, {"frequency_cm-1": 483, "symmetry": "A1", "allowed_in": "Raman and infrared", "gruneisen_parameter": 1.97, "slope_cm-1_per_GPa": 11.2, "kinetic_energy_and_motion": "O 52%, Ge 46%"}, {"frequency_cm-1": 760, "symmetry": "B1", "allowed_in": "Raman and infrared", "gruneisen_parameter": 0.53, "slope_cm-1_per_GPa": 4.8, "kinetic_energy_and_motion": "N 69%, O 20%; stretches Ge–N"}, {"frequency_cm-1": 761, "symmetry": "A1", "allowed_in": "Raman and infrared", "gruneisen_parameter": 0.59, "slope_cm-1_per_GPa": 5.3, "kinetic_energy_and_motion": "N 86%; stretches Ge–N"}, {"frequency_cm-1": 786, "symmetry": "B2", "allowed_in": "Raman and infrared", "gruneisen_parameter": 0.62, "slope_cm-1_per_GPa": 5.7, "kinetic_energy_and_motion": "N 88%; stretches Ge–N"}, {"frequency_cm-1": 806, "symmetry": "A2", "allowed_in": "Raman", "gruneisen_parameter": 0.59, "slope_cm-1_per_GPa": 5.6, "kinetic_energy_and_motion": "N 65%, O 27%; stretches Ge–N"}, {"frequency_cm-1": 817, "symmetry": "A1", "allowed_in": "Raman and infrared", "gruneisen_parameter": 0.59, "slope_cm-1_per_GPa": 5.6, "kinetic_energy_and_motion": "N 92%; stretches Ge–N"}, {"frequency_cm-1": 831, "symmetry": "A2", "allowed_in": "Raman", "gruneisen_parameter": 0.39, "slope_cm-1_per_GPa": 3.8, "kinetic_energy_and_motion": "N 71%, O 23%; stretches Ge–N"}, {"frequency_cm-1": 853, "symmetry": "B1", "allowed_in": "Raman and infrared", "gruneisen_parameter": 0.51, "slope_cm-1_per_GPa": 5.2, "kinetic_energy_and_motion": "N 64%, O 30%; stretches Ge–N"}, {"frequency_cm-1": 872, "symmetry": "B2", "allowed_in": "Raman and infrared", "gruneisen_parameter": 0.49, "slope_cm-1_per_GPa": 5.0, "kinetic_energy_and_motion": "N 97%; stretches Ge–N"}, {"frequency_cm-1": 909, "symmetry": "B1", "allowed_in": "Raman and infrared", "gruneisen_parameter": 0.23, "slope_cm-1_per_GPa": 2.4, "kinetic_energy_and_motion": "N 57%, O 40%; stretches Ge–N and Ge–O"}, {"frequency_cm-1": 913, "symmetry": "A2", "allowed_in": "Raman", "gruneisen_parameter": 0.23, "slope_cm-1_per_GPa": 2.5, "kinetic_energy_and_motion": "N 55%, O 42%; stretches Ge–N and Ge–O"}], "bulk_modulus_GPa": 85, "percent_change_of_axes_for_1_percent_of_volume": {"a": 0.32, "b": 0.42, "c": 0.27}}, "ground_state": {"method": "r²SCAN", "program": "our DFT code", "energy_above_hull_meV_per_atom": 4, "magnetic_order": "none"}, "notes_on_the_results": {"notes": ["A separate calculation of its harmonic spectrum, by frozen waves, found no imaginary mode at its own wavevectors.", "The remaining notes are on the crystal's structure and ground state.", "Only estimates put some other structures of this formula higher, so one may still be lower. They rest partly on a stored DFT result in VASP's r²SCAN, shifted by a fit to the scale of our DFT code's r²SCAN, and partly on structures that a learned potential relaxed, and DFT didn't."]}, "run_times": {"this_property": ["Our DFT code, r²SCAN relaxation in a fixed cell, 6 runs (10 atoms, 256 k-points): from 8 s (2 steps) to 14 s (5 steps) on 16 vCPUs (AMD EPYC), summing to 68 s.", "Our DFT code, r²SCAN DFPT Γ-point phonons with their ground state, 3 runs (10 atoms, 72 k-points): 16 to 18 s each on 16 vCPUs (AMD EPYC), summing to 51 s.", "Together these used 32 vCPU-minutes."]}}